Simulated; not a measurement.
{"formula": "NaScNp2O8", "space_group": "Cmmm", "property": "altermagnetism and spin splitting", "method": {"name": "r²SCAN+U (U = 1 eV on Np)", "program": "dft", "known_error": "Its classing of a given order agreed with a second analysis for all 137 antiferromagnets in our tests, so it is as sure as the calculated order and structure."}, "notes": ["The values leave out spin–orbit coupling.", "The remaining notes are on the crystal's structure and ground state.", "The moments on neptunium are the spins alone, without the orbital moment, which opposes the spin and is usually as large or larger. The real moments on neptunium, and their order, may be quite different, or they may vanish.", "With spin–orbit coupling a gap in r²SCAN+U is usually too narrow, so it needn't be nearer the real one than the gap without.", "r²SCAN+U can choose the wrong magnetic order, or give one to a crystal that really has none."], "structure": {"cell": {"a": 6.659, "b": 6.939, "c": 6.921}, "sites": [["Na", "2a", 0, 0, 0], ["Sc", "2d", 0, 0, 0.5], ["Np", "4l", 0, 0.5, 0.2495], ["O", "4i", 0, 0.3229, 0], ["O", "4j", 0, 0.3048, 0.5], ["O", "8o", 0.2117, 0, 0.2677]], "relaxed_in": "r²SCAN+U (U = 1 eV on Np)", "starting_structure": "a calculated one from the Alexandria database"}, "values": {"is_altermagnet": false, "largest_spin_moment_within_a_sphere_μB": 0.96}, "ground_state": {"method": "r²SCAN+U", "program": "dft", "energy_above_hull_meV_per_atom": 45, "magnetic_order": "antiferromagnetic"}, "notes_on_the_results": {"notes": ["In the calculated order, spins are opposed in all of the Np–Np pairs at 3.46 Å and in half at 4.81 Å. The real crystal's pattern can be another.", "It isn't an altermagnet, since a translation takes one spin's atoms to the other's, which makes the two spins' bands the same at every k-point. None of the orders that were searched is one."]}}